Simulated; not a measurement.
{"formula": "YHfPd2", "space_group": "P4/mmm", "property": "Bader charges", "method": {"name": "r²SCAN, with Bader's analysis of the density", "program": "our DFT code", "known_error": "In our tests on over 100 crystals, our DFT code's and VASP's mean charges of an element differed by 0.01 e in the median, and by about 0.3 e at most, in perchlorates, where our DFT code's match a calculation with all the electrons."}, "notes": ["A Bader charge is not an oxidation state: in a salt it's usually smaller, and in an alloy it also counts how the atoms share the space.", "Our own script averages the atoms' charges, and gives any maximum of the density on a bond between two like atoms of a non-metal or metalloid to those atoms.", "Electrons between the atoms, as in an electride, count as an atom's unless the density has a maximum there.", "The values leave out spin–orbit coupling."], "structure": {"cell": {"a": 3.352, "c": 7.103}, "sites": [["Y", "1a", 0, 0, 0], ["Hf", "1b", 0, 0, 0.5], ["Pd", "2h", 0.5, 0.5, 0.2897]], "relaxed_in": "r²SCAN", "starting_structure": "a calculated one from the Alexandria database"}, "values": {"mean_charges_e": {"Y": 1.6, "Hf": 1.69, "Pd": -1.65}, "mean_basin_volumes_Å3": {"Y": 16.3, "Hf": 13.7, "Pd": 24.9}}, "ground_state": {"method": "r²SCAN", "program": "our DFT code", "energy_above_hull_meV_per_atom": 51, "magnetic_order": "none"}, "run_times": {"this_property": ["Our DFT code, r²SCAN single point with Bader charges (4 atoms, 2,700 k-points): 29 s on 4 vCPUs (Intel Xeon)."]}}